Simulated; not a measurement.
{"formula": "MnCoAs", "space_group": "P-62m", "property": "relaxed structure and formation energy", "method": {"name": "r²SCAN", "program": "dft", "known_error": "On magnetic metals in our tests, it missed measured formation enthalpies by 0.08 eV per atom and volumes by 2% on average. Its competing phases and elements may have used any of our builds. Put on one zero, their energies agreed within 0.13 meV per atom in nine of ten, but about one magnetic run in fifty ended in another state."}, "notes": ["A learned potential took the relaxation's first steps, and DFT finished it. No distortion of lower symmetry was looked for, except any that an order of spins or orbitals brings, so the crystal may be unstable against one.", "The hull is built from a list of measured and predicted phases of these elements, in the same method. Most of those were relaxed by a learned potential and then loosely by DFT, which in a few left the potential's cell as it was.", "In our tests the cohesive energies of 22 transition metals missed by 0.4 eV per atom on average, and a compound carries its elements' errors in proportion.", "The states at the Fermi level are averaged over about 0.1 eV.", "A label such as As1 counts that element's sites, in the structure's order.", "r²SCAN puts the magnetic metals Cr, Fe and Co too low in energy beside many of their compounds, so one that has been made can seem unstable, most of all where that element is among its competing phases. In our tests, the formation energies of CoSb, Co₂P, Zr₂Co, HfCo₂, FeGe, FeSi and Cr₃Si lay about 0.1 to 0.2 eV per atom above measured ones, but those of Pt's alloys with Cr or Fe (CrPt₃, FePt, FePt₃ and Fe₃Pt) lay about as far below.", "r²SCAN can give a metal moments that are too large, or that the real one lacks, and can choose the wrong order.", "r²SCAN's large moments on Mn made several metals' volumes over 5% too large in our tests."], "caution": "Some of these results are doubtful; see the notes after them.", "values": {"formation_energy_eV_per_atom": -0.281, "energy_above_hull_meV_per_atom": 50, "cohesive_energy_eV_per_atom": 3.89, "band_gap_eV": 0.0, "states_at_fermi_level_per_eV_per_atom": 0.47, "unenhanced_sommerfeld_coefficient_mJ_per_K2_per_mol_of_atoms": 1.12, "density_g_per_cm3": 7.95, "volume_Å3_per_atom": 13.15, "magnetic_order": "ferromagnetic", "kind_of_order_is_decided_in_this_method": true, "net_moment_μB_per_formula_unit": 4.31, "dimensions_of_bonding": 3, "is_polar": false, "nearest_neighbours_Å": {"Co–As": 2.35, "Mn–As": 2.58}, "neighbours": {"Mn": "5 As (1 at 2.58 and 4 at 2.59 Å), 6 Co (2 at 2.73 and 4 at 2.90 Å) and 4 Mn at 3.16 Å", "Co": "4 As (2 at 2.35 and 2 at 2.37 Å), 2 Co at 2.60 Å and 6 Mn (2 at 2.73 and 4 at 2.90 Å) [CoAs₄ tetrahedron, angles 97 to 115°]", "As1": "6 Co at 2.37 Å and 3 Mn at 2.58 Å [AsCo₆Mn₃ tricapped trigonal prism]", "As2": "3 Co at 2.35 Å and 6 Mn at 2.59 Å [AsCo₃Mn₆ tricapped trigonal prism]"}, "lowest_mixture_of_other_formulas": [{"formula": "MnAs", "space_group": "P6_3/mmc", "share_of_atoms": 0.667, "formation_energy_eV_per_atom": -0.446, "structure_is_from": "the Materials Project"}, {"formula": "Co", "share_of_atoms": 0.333}], "energy_above_that_mixture_meV_per_atom": 16}, "structure": {"cell": {"a": 6.107, "c": 3.663}, "sites": [["Mn", "3f", 0.4232, 0, 0], ["Co", "3g", 0.7538, 0, 0.5], ["As", "1a", 0, 0, 0], ["As", "2d", "1/3", "2/3", 0.5]], "relaxed_in": "r²SCAN", "before_relaxation": {"source": "a calculated one from the Open Quantum Materials Database", "space_group": "P-62m", "cell": {"a": 6.068, "c": 3.577}, "sites": [["Mn", "3f", 0.412, 0, 0], ["Co", "3g", 0.7464, 0, 0.5], ["As", "1a", 0, 0, 0], ["As", "2d", "1/3", "2/3", 0.5]]}}, "notes_on_the_results": {"notes": ["Through its 5 As, Mn shares edges with 6 Mn and 6 Co, and corners with 10 Mn (Mn–As–Mn 120 to 139°) and 6 Co. Through its 4 As, Co shares edges with 6 Mn and 2 Co, and corners with 6 Mn and 10 Co (Co–As–Co 101 to 143°).", "The formation energy is relative to antiferromagnetic δ-Mn (lower in r²SCAN than its usual form), ferromagnetic fcc Co (lower in r²SCAN than its usual form) and black As (not its usual form).", "The crystal lies 50 meV per atom above another structure of this formula, one built by analogy in space group P4/nmm. That structure has a formation energy of −0.332 eV per atom and 13.8 Å³ per atom, and is listed with 6 atoms in its primitive cell. On its own mesh of k-points, that structure's gap is zero in r²SCAN (a full calculation may find another magnetic order, and a gap that differs by about 1 eV).", "Another structure of this formula, one from the Materials Project in space group Pnma, lies 13 meV per atom below the crystal.", "The relaxed crystal is itself among the listed phases, one built by analogy with a form of MnNiAs."]}, "run_times": {"relaxation_and_ground_state": ["The learned potential PET-OMat, first guess at the structure, which DFT may not use (9 atoms): 7 s on 4 vCPUs (Intel Xeon).", "r²SCAN single point, 7 runs (9 atoms, spin-polarised): from 19 s (360 k-points, light settings) to 72 s (896 k-points) on 4 vCPUs (Intel Xeon), summing to 4.8 min.", "r²SCAN single point, 7 runs (18 atoms, spin-polarised): from 17 s (448 k-points) to 59 s (180 k-points, light settings) on 16 vCPUs, summing to 3.9 min.", "r²SCAN relaxation, 4 runs (spin-polarised): from 15 s (9 atoms, 360 k-points, 6 steps) to 90 s (18 atoms, 180 k-points, 7 steps) on 16 vCPUs (Intel Xeon), summing to 2.8 min.", "r²SCAN single point with band energies (9 atoms, 896 k-points, bands at 180 k-points, spin-polarised): 20 s on 16 vCPUs (AMD EPYC).", "Together these used 2.2 vCPU-hours."]}}